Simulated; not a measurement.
{"formula": "AgIO4", "space_group": "I4_1/a", "property": "electric field gradients and quadrupole couplings", "method": {"name": "r²SCAN", "program": "dft", "known_error": "In our tests on 74 crystals, 83 quadrupole couplings of various elements lay typically 10% from the measured ones, and within 25% four times in five, though small ones can be far off."}, "notes": ["The gradients are for atoms at rest. Vzz is the tensor's principal value of largest size. A coupling is the size of eQVzz/h, for the isotope's tabulated quadrupole moment Q (Stone, IAEA, INDC(NDS)-0833, 2021).", "Spin–orbit coupling is left out, which can move the gradients at and beside I. In our tests it moved some heavy elements' by next to nothing, and Bi's in Bi₂Se₃ by over half.", "The remaining notes are on the crystal's structure and ground state.", "A real form can lie above another if it is made at high pressure or temperature. DFT can also misrank two forms, as r²SCAN puts rutile above anatase, and hcp Co above bcc.", "r²SCAN puts Cu's and Ag's filled d levels too high, so such a compound's gap is typically 0.8 to 1.5 eV too narrow, and can close."], "caution": "The crystal's structure or ground state is in some doubt; see the notes after the results.", "structure": {"origin_choice": 2, "cell": {"a": 5.359, "c": 11.878}, "sites": [["Ag", "4a", 0, 0.25, 0.125], ["I", "4b", 0, 0.25, 0.625], ["O", "16f", 0.1499, 0.0125, 0.7071]], "relaxed_in": "r²SCAN", "starting_structure": "a calculated one from the Materials Project"}, "values": {"sites": {"Ag": {"Vzz_1e21_V_per_m2": 0.111, "asymmetry": 0.0}, "I": {"Vzz_1e21_V_per_m2": 0.46, "asymmetry": 0.0, "Vzz_axis": "along c", "isotope": "127I", "quadrupole_coupling_size_MHz": 7.72, "highest_NQR_line_MHz": 2.32}, "O": {"Vzz_1e21_V_per_m2": 19.2, "asymmetry": 0.12, "isotope": "17O", "quadrupole_coupling_size_MHz": 11.9, "highest_NQR_line_MHz": 3.55}}}, "ground_state": {"method": "r²SCAN", "program": "dft", "energy_above_hull_meV_per_atom": 147, "magnetic_order": "none"}, "notes_on_the_results": {"notes": ["By Löwdin's projections, I's p orbital along the axis of Vzz holds 0.88 electrons, and the two across it 0.85 each on average. These counts move charge from anions to cations, so they compare only between sites with like neighbours, and to about 0.03 electron. In our tests an imbalance of under 0.2 electron followed the gradient poorly.", "The remaining notes are on the crystal's structure and ground state.", "Another structure of this formula, one built by analogy with a form of CuIO₄, in space group Pnma, lies 28 meV per atom below the crystal."]}, "run_times": {"this_property": ["r²SCAN single point with electric field gradients (12 atoms, 245 k-points): 11 s on 4 vCPUs (AMD EPYC).", "r²SCAN single point (12 atoms, 245 k-points): 14 s on 4 vCPUs (AMD EPYC).", "Together these used 1.7 vCPU-minutes."]}}